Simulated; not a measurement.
{"formula": "FrTl2F7", "space_group": "Cmmm", "property": "relaxed structure and formation energy", "method": {"name": "r²SCAN", "program": "our DFT code", "known_error": "On oxides and halides in our tests, it missed measured formation enthalpies by 0.07 eV per atom and volumes by 1% on average."}, "notes": ["A learned potential took the relaxation's first steps, and DFT finished it. No distortion of lower symmetry was looked for, except any that an order of spins or orbitals brings, so the crystal may be unstable against one.", "The values with spin–orbit coupling rest on a further run, with no atom moved. All the others leave it out. In our tests on six compounds, our DFT code and VASP differed by 0.01 eV per atom on average in the coupling's effect on the formation energy.", "The hull is built from a list of measured and predicted phases of these elements, in the same method. Most of those were relaxed by a learned potential and then loosely by DFT, which in a few left the potential's cell as it was.", "A label such as F1 counts that element's sites, in the structure's order.", "The formation energy is relative to bcc Fr (a calculated form, as the solid has never been made), hcp Tl and F₂ molecules.", "Our list of phases has no other structure of this formula, so none was compared.", "Nearly all the compounds of Fr from which the hull is built are copies of like elements' compounds, so a missing competing phase is likelier than usual.", "Francium has no stable isotope, so this crystal is radioactive.", "The gap of a halide in r²SCAN is typically 25 to 35% too narrow, by our tests.", "With spin–orbit coupling a gap in r²SCAN is usually too narrow, so it needn't be nearer the real one than the gap without."], "values": {"formation_energy_eV_per_atom": -2.244, "energy_above_hull_meV_per_atom": 0, "band_gap_eV": 2.6, "gap_is_direct": false, "least_direct_gap_eV": 2.64, "density_g_per_cm3": 7.18, "volume_Å3_per_atom": 17.67, "magnetic_order": "none", "formation_energy_with_spin_orbit_eV_per_atom": -2.216, "band_gap_with_spin_orbit_eV": 2.37, "least_direct_gap_with_spin_orbit_eV": 2.61, "dimensions_of_bonding": 3, "is_polar": false, "nearest_neighbours_Å": {"Tl–F": 2.18, "Fr–F": 3.09}, "neighbours": {"Fr": "10 F (8 at 3.09 and 2 at 3.51 Å) [8 more F at 4.07 to 4.16 Å]", "Tl": "7 F at 2.18 to 2.30 Å [TlF₇ pentagonal bipyramid]", "F1": "2 Tl at 2.23 Å (180° apart)", "F2": "2 Tl at 2.20 Å (173° apart) and 1 Fr at 3.51 Å", "F3": "2 Tl at 2.18 and 2.30 Å (112° apart) and 2 Fr at 3.09 Å"}, "shortest_distances_of_other_pairs_Å": {"Tl–Tl": 3.7}, "lowest_mixture_of_other_formulas": [{"formula": "FrTlF4", "space_group": "Pbcm", "share_of_atoms": 0.6, "formation_energy_eV_per_atom": -2.379, "structure_is_by_analogy": true}, {"formula": "TlF3", "space_group": "Pnma", "share_of_atoms": 0.4, "formation_energy_eV_per_atom": -2.006, "structure_is_from": "the Materials Project"}], "energy_above_that_mixture_meV_per_atom": -14}, "structure": {"cell": {"a": 6.847, "b": 11.731, "c": 4.401}, "sites": [["Fr", "2a", 0, 0, 0], ["Tl", "4j", 0, 0.3101, 0.5], ["F", "2c", 0.5, 0, 0.5], ["F", "4i", 0, 0.299, 0], ["F", "8q", 0.1891, 0.1486, 0.5]], "relaxed_in": "r²SCAN", "before_relaxation": {"source": "a guess, made by putting other elements into another crystal's structure, with its cell estimated from like compounds, by learned potentials and a fit to DFT's volumes", "space_group": "Cmmm", "cell": {"a": 6.904, "b": 11.743, "c": 4.424}, "sites": [["Fr", "2a", 0, 0, 0], ["Tl", "4j", 0, 0.3093, 0.5], ["F", "2c", 0.5, 0, 0.5], ["F", "4i", 0, 0.2964, 0], ["F", "8q", 0.1889, 0.1472, 0.5]]}}, "notes_on_the_results": {"notes": ["Through its 7 F, Tl shares edges with 2 Tl, and corners with 3 Tl. That count leaves out Fr.", "The relaxed crystal is itself among the listed phases, one built by analogy with a form of CsTl₂F₇.", "No moments survive from a start with parallel spins.", "The band gap is indirect, from the zone-boundary point k = (0.5, 0.5, 0.5) to Γ. The least direct gap lies at Γ. Here k is in the reciprocal axes of the conventional cell."]}, "run_times": {"relaxation_and_ground_state": ["The learned potential PET-MAD, first guess at the structure, which DFT may not use (10 atoms): 14 s on 4 vCPUs (AMD EPYC).", "Our DFT code, r²SCAN single point, 3 runs (10 atoms): from 8 s (45 k-points) to 27 s (48 k-points, spin-polarised) on 4 vCPUs (Intel Xeon), summing to 61 s.", "Our DFT code, r²SCAN relaxation (10 atoms, 48 k-points, 6 steps): 42 s on 4 vCPUs (Intel Xeon).", "Our DFT code, r²SCAN single point with band energies, 2 runs (10 atoms, 48 k-points): 10 s (bands at 24 k-points) and 29 s (bands at 73 k-points) on 4 vCPUs (Intel Xeon).", "Our DFT code, r²SCAN+SOC single point with band energies, 2 runs (10 atoms, 45 k-points): 19 s (bands at 11 k-points) and 90 s (with a search for the band edges over many further k-points) on 16 vCPUs (Intel Xeon).", "Together these used 39 vCPU-minutes."]}}